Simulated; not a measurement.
{"formula": "KAuPSe2S", "space_group": "C2/m", "property": "Bader charges", "method": {"name": "r²SCAN+rVV10, with Bader's analysis of the density", "program": "our DFT code", "known_error": "In our tests on over 100 crystals, our DFT code's and VASP's mean charges of an element differed by 0.01 e in the median, and by about 0.3 e at most, in perchlorates, where our DFT code's match a calculation with all the electrons."}, "notes": ["A Bader charge is not an oxidation state: in a salt it's usually smaller, and in an alloy it also counts how the atoms share the space.", "Our own script averages the atoms' charges, and gives any maximum of the density on a bond between two like atoms of a non-metal or metalloid to those atoms.", "The values leave out spin–orbit coupling.", "The remaining notes are on the crystal's structure and ground state.", "The gap in r²SCAN+rVV10 is typically 20 to 30% too narrow, by our tests."], "values": {"mean_charges_e": {"K": 0.85, "Au": -0.03, "P": 0.83, "Se": -0.35, "S": -0.94}, "mean_basin_volumes_Å3": {"K": 21.6, "Au": 29.2, "P": 13.1, "Se": 29.6, "S": 32.2}}, "structure": {"cell": {"a": 11.931, "b": 7.139, "c": 8.058, "beta": 115.17}, "sites": [["K", "4i", 0.2005, 0, 0.7569], ["Au", "4g", 0, 0.2327, 0], ["P", "4i", 0.4768, 0, 0.3489], ["Se", "8j", 0.0779, 0.244, 0.3297], ["S", "4i", 0.2949, 0, 0.2021]], "relaxed_in": "r²SCAN+rVV10", "starting_structure": "a calculated one from the Open Quantum Materials Database"}, "ground_state": {"method": "r²SCAN+rVV10", "program": "our DFT code", "energy_above_hull_meV_per_atom": 3, "magnetic_order": "none"}, "run_times": {"this_property": ["Our DFT code, r²SCAN+rVV10 single point with Bader charges (12 atoms, 144 k-points): 21 s on 16 vCPUs (Intel Xeon)."]}}